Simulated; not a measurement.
{"material": "amorphous Mg₅₀Al₄₀Si₁₀ oxide", "nominal_atomic_percent": {"Al": 17.39, "Mg": 21.74, "O": 56.52, "Si": 4.35}, "how_its_cells_were_made": "The learned potential PET-MAD-S 1.6 cooled 6 melts of about 100 atoms (starting temperature 2800 to 3500 K) at 63 to 78 K/ps, with its pressure corrected to DFT's, to 45% of their starting temperature, and then to 300 K in a few ps. VASP, in r²SCAN+rVV10 without spin, then relaxed each glass's atoms and volume at 0 K. Springs kept the hot anions from pairing. So fast a quench leaves more disorder than a real glass has, and the composition may really crystallise or unmix.", "cell": "Number 6 of 6. One cell's values scatter about the glass's.", "atoms_in_the_cell": {"Al": 18, "Mg": 22, "O": 57, "Si": 4}, "structure": {"method": "A learned potential's quench, last relaxed in r²SCAN+rVV10 by our DFT code.", "cubic_cell_side_angstrom": 10.492, "positions_angstrom": {"Al": [[4.81, 8.58, 0.36], [0.89, 7.62, 8.23], [3.19, 1.31, 1.44], [8.87, 3.42, 10.38], [2.24, 9.24, 2.13], [8.36, 2.16, 3.73], [5.1, 0.72, 6.41], [5.18, 6.41, 8.58], [8.84, 2.22, 6.74], [8.8, 8.98, 0.1], [6.47, 9.16, 8.23], [0.64, 0.58, 3.92], [6.23, 7.71, 2.98], [6.31, 2.26, 1.32], [1.01, 3.43, 5.29], [3.86, 0.17, 4.29], [10.24, 6.03, 0.03], [7.24, 4.7, 2.46]], "Mg": [[10.06, 0.71, 1.31], [0.96, 6.16, 3.32], [7.47, 1.08, 8.98], [4.15, 1.08, 9.32], [2.31, 6.08, 6.67], [0.28, 4.48, 7.89], [7.15, 10.06, 2.53], [0.67, 3.47, 2.11], [3.88, 4.14, 1.81], [4.03, 3.69, 6.51], [1.3, 8.36, 5.0], [2.0, 0.7, 6.48], [5.71, 3.35, 4.45], [3.71, 9.07, 7.89], [2.43, 6.44, 0.77], [8.41, 10.03, 5.75], [9.49, 8.44, 3.38], [9.26, 5.01, 4.94], [7.21, 6.18, 0.14], [6.06, 8.19, 5.63], [1.28, 2.06, 9.68], [9.07, 7.19, 6.58]], "O": [[4.49, 1.8, 5.09], [0.32, 6.3, 7.23], [7.06, 1.46, 2.74], [2.11, 4.14, 6.4], [2.48, 6.68, 4.84], [8.99, 0.7, 7.66], [2.31, 10.04, 4.84], [5.85, 8.88, 1.74], [7.37, 8.67, 3.98], [7.52, 9.57, 9.57], [5.13, 9.87, 5.25], [1.18, 0.16, 2.26], [7.61, 8.59, 6.83], [5.29, 7.85, 7.52], [5.03, 7.19, 4.17], [0.63, 5.46, 1.44], [3.66, 10.46, 2.58], [10.28, 2.49, 0.42], [1.08, 6.99, 9.82], [7.89, 3.89, 3.89], [8.1, 1.49, 5.33], [3.63, 4.89, 0.04], [6.31, 0.4, 7.58], [2.26, 8.05, 7.27], [7.55, 2.17, 0.05], [0.44, 4.36, 3.94], [10.01, 3.44, 6.32], [7.92, 3.09, 7.98], [3.74, 5.5, 8.04], [4.86, 9.6, 9.41], [10.23, 8.88, 7.78], [8.91, 7.23, 0.05], [4.83, 1.67, 0.72], [9.84, 6.92, 4.65], [9.9, 1.76, 3.08], [10.11, 9.82, 4.73], [1.72, 3.86, 9.08], [3.28, 5.87, 2.54], [9.61, 4.74, 9.45], [6.55, 5.3, 8.63], [2.53, 0.86, 10.4], [2.54, 2.79, 2.1], [1.27, 1.77, 5.05], [4.12, 2.97, 8.52], [10.04, 10.18, 10.0], [8.13, 4.53, 1.01], [8.87, 9.58, 1.75], [3.66, 0.46, 7.38], [6.92, 6.35, 2.24], [5.48, 7.08, 10.17], [5.77, 3.71, 2.3], [0.95, 0.87, 8.08], [3.15, 8.32, 0.93], [4.3, 4.7, 4.68], [8.07, 5.44, 6.5], [6.02, 3.76, 6.4], [1.14, 8.1, 2.93]], "Si": [[3.79, 6.1, 4.06], [7.13, 4.43, 7.36], [3.29, 4.23, 9.11], [10.22, 10.37, 8.4]]}}, "density": {"method": "The volume that VASP's r²SCAN+rVV10 gave after the learned potential's quench.", "known_error": "It was 4% from the measured density (root mean square) in 45 oxide glasses and dense films.", "g_per_cm3": 2.94}, "thermal_conductivity": {"method": "Calculated by the harmonic theory of Allen and Feldman, in r²SCAN+rVV10 without spin, by our plane-wave PAW DFT code. That relaxed the cell's atoms again at its volume, to 0.003 eV/Å, and found its force constants by perturbation theory, at 500 eV and Γ. They were interpolated to 4×4×4 wavevectors, with the long-ranged forces of the Born charges. A mode's diffusivity sums its couplings to the others by the heat flux, and we gave that sum's delta function a Gaussian's standard deviation of 1.4 meV, which is four spacings of the lower half of the modes. The modes have Bose–Einstein statistics, and the structure is frozen at every temperature. Anharmonicity, the long free paths of sound waves, any electrons' heat and a film's interfaces are left out.", "known_error": "It usually reads low, and it failed its check on films. For about 55 bulk oxide glasses at room temperature, it gave a median 0.8 of the measured value, and 0.65 to 1.1 for eight in ten. About a quarter of those were measured as diffusivities, which we multiplied by our own heat capacities. For 19 oxide and nitride films the median was 0.8 too, but that range was 0.5 to 1.6, and it predicted the changes between one laboratory's films no better than assuming none. In–Zn and In–Ga–Zn oxides read 0.45 to 0.75, and no oxide of Hf or Zr could be checked. Other temperatures are nearly unchecked, and the cold values can be much lower still, as Si₃N₄'s was at 100 K.", "at_300_k_w_per_m_k": 1.46, "along_x_y_and_z_at_300_k_w_per_m_k": [1.4, 1.55, 1.43], "by_temperature_w_per_m_k": {"100 K": 0.64, "150 K": 0.966, "200 K": 1.19, "250 K": 1.35, "300 K": 1.46, "400 K": 1.6, "500 K": 1.67, "600 K": 1.72}}, "dielectric_response": {"method": "Perturbation theory in r²SCAN+rVV10 by our DFT code, on a shifted 2×2×2 mesh, with the ions' part from the harmonic modes at Γ. One soft mode can dominate that part in a cell.", "known_error": "These weren't themselves checked against measurements. In 356 oxide cells both constants were a median 2% above those of a method in VASP, whose static constant erred by about 25% against measured oxides. That one was 1.6 to 1.8 times too high for five of nine films with much La or Zr, and only 0.4 to 0.6 of the four highest measured constants, those of Nb₂O₅, SrTa₂O₆, LaLuO₃ and a bismuth borate.", "electronic_dielectric_constant": 2.75, "static_dielectric_constant": 9.21, "mean_born_charges_e": {"Al": 2.56, "Mg": 2.0, "O": -1.79, "Si": 3.0}}, "run_times": ["r²SCAN+rVV10 relaxation, perturbation theory with a field and Allen–Feldman sums in our DFT code (101 atoms): 417 s on 16 vCPUs (AMD EPYC)."]}